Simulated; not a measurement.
{"material": "In₀.₁₈₇₅Ga₀.₈₁₂₅As₀.₉₃₇₅Sb₀.₀₆₂₅/MgS₀.₆₈₇₅Se₀.₃₁₂₅ on MgS₀.₆₈₇₅Se₀.₃₁₂₅(110)", "family": "junctions between semiconductors of different families", "design": {"substrate": "MgS0.6875Se0.3125", "face": "110", "first": "In0.1875Ga0.8125As0.9375Sb0.0625", "second": "MgS0.6875Se0.3125"}, "junction": "In₀.₁₈₇₅Ga₀.₈₁₂₅As₀.₉₃₇₅Sb₀.₀₆₂₅/MgS₀.₆₈₇₅Se₀.₃₁₂₅ on MgS₀.₆₈₇₅Se₀.₃₁₂₅(110)", "substrate": "MgS0.6875Se0.3125", "face": "110", "method": "VASP. Each layer is strained to the substrate's lattice and relaxed in r²SCAN+rVV10. Its band edges are HSE06's, plus the shift that spin–orbit coupling gives the valence edge in r²SCAN. A superlattice of the two, relaxed in r²SCAN, lines them up. An alloy's conduction edge is the centre of its lowest unfolded valley. Its valence edge comes from the centre of its cell's three top levels, split again by the standard three-band formula, with its parents' calculated splitting under this strain and the cell's own strength of spin–orbit coupling.", "check_against_measurements": {"summary": "Against 14 measured junctions between families, the barrier for holes missed by 0.38 eV on average and by up to 0.75. Ten have germanium or its tin alloy as one side, six of them from one laboratory, and all ten steps came out too large in size. Only two join a III–V to a II–VI, and both came out about 0.2 eV too small. The other two, with silicon and copper chloride, came out 0.6 eV too small, and silicon-rich layers were left out of these rules after that was seen. Ten were measured on (001), where the offset depends on the interface's make-up, and all were calculated on (110). Barriers for electrons missed by 0.34 on average, their changes were no better than predicting none, and the gaps weren't scored.", "properties": {"barrier for holes": {"bar": "missed, with values 0.38 eV off on average against a bar of 0.34, though its error in a change is 0.17 where predicting no change has 0.49", "least_change_taken_as_resolved": "0.65 eV"}}, "failed": {"barrier for electrons": "an error in a change of 0.34 eV, against a bar of 0.17 and 0.33 for predicting no change"}}, "limits": "The atoms are at rest and the interfaces abrupt. Each layer is taken as coherent and uniform, whether or not it could be grown so. This method's gaps are mostly too small, by up to about 0.3 eV in cubic III–V compounds, 0.5 in cubic II–VI ones and 0.9 in ZnO, so it can close a narrow gap that is really open. Real interfaces between families mix and dope each other, which is left out. Against the centre of the top levels in cells of 256 atoms, in r²SCAN without spin–orbit coupling, an alloy's valence edge was mostly within 0.04 eV, but up to 0.12 too low in alloys of very unlike anions, whose highest, partly localised level lay up to 0.18 above it. The small cell also mixes the valleys, so the conduction edge can lie 0.3 eV above the cell's lowest level, and is then uncertain by about 0.1.", "definition": "A barrier is the step in energy that a carrier meets in passing from the first layer into the second, as the mean of the superlattice's two interfaces. For electrons it is the second layer's conduction edge less the first's, and for holes the first layer's valence edge less the second's.", "barriers_eV": {"HSE06": {"electrons": 0.759, "holes": 2.321}, "HSE06 with spin–orbit coupling": {"electrons": 0.759, "holes": 2.36}}, "alignment_as_calculated": "of type I, with both carriers in the first layer", "first_layer": {"material": "In0.1875Ga0.8125As0.9375Sb0.0625", "cell": "one special quasirandom structure of 32 atoms", "unstrained_a_by_Vegards_law_A": 5.761, "mean_strain_in_plane_percent": -0.42, "strain_along_growth_axis_percent": 0.25, "mean_tensile_stress_in_plane_GPa": -0.7, "mean_bond_lengths_A": {"Ga–As": 2.459, "Ga–Sb": 2.574, "In–As": 2.593, "In–Sb": 2.716}, "band_gap_eV": {"HSE06": 0.97, "HSE06 with spin–orbit coupling": 0.852}, "HSE06_valleys_above_conduction_edge_eV": {"Γ": [0.0], "L": [0.59, 0.59, 0.52, 0.56], "Δ": [0.98, 0.97, 0.89], "X": [0.99, 0.99, 0.91]}, "splitting_of_top_two_valence_bands_from_its_parents_under_this_strain_eV": 0.032, "small_cells_own_highest_level_above_the_valence_edge_eV": -0.0, "structure_before_relaxing": {"cell_A": [[8.113, 0.0, 0.0], [0.0, 11.474, 0.0], [0.0, 0.0, 8.168]], "symbols": ["In", "As", "Ga", "As", "Ga", "Sb", "Ga", "As", "Ga", "As", "Ga", "As", "Ga", "As", "Ga", "As", "Ga", "As", "In", "As", "Ga", "As", "Ga", "As", "Ga", "As", "In", "As", "Ga", "As", "Ga", "As"], "positions_A": [[0.0, 0.0, 1.021], [0.0, 1.434, 3.063], [2.028, 2.868, 3.063], [2.028, 4.303, 1.021], [0.0, 0.0, 5.105], [0.0, 1.434, 7.147], [2.028, 2.868, 7.147], [2.028, 4.303, 5.105], [0.0, 5.737, 1.021], [0.0, 7.171, 3.063], [2.028, 8.606, 3.063], [2.028, 10.04, 1.021], [0.0, 5.737, 5.105], [0.0, 7.171, 7.147], [2.028, 8.606, 7.147], [2.028, 10.04, 5.105], [4.057, 0.0, 1.021], [4.057, 1.434, 3.063], [6.085, 2.868, 3.063], [6.085, 4.303, 1.021], [4.057, 0.0, 5.105], [4.057, 1.434, 7.147], [6.085, 2.868, 7.147], [6.085, 4.303, 5.105], [4.057, 5.737, 1.021], [4.057, 7.171, 3.063], [6.085, 8.606, 3.063], [6.085, 10.04, 1.021], [4.057, 5.737, 5.105], [4.057, 7.171, 7.147], [6.085, 8.606, 7.147], [6.085, 10.04, 5.105]]}, "structure_after_relaxing": {"cell_A": [[8.113, 0.0, 0.0], [0.0, 11.474, 0.0], [0.0, 0.0, 8.168]], "symbols": ["In", "As", "Ga", "As", "Ga", "Sb", "Ga", "As", "Ga", "As", "Ga", "As", "Ga", "As", "Ga", "As", "Ga", "As", "In", "As", "Ga", "As", "Ga", "As", "Ga", "As", "In", "As", "Ga", "As", "Ga", "As"], "positions_A": [[0.029, -0.083, 1.082], [0.093, 1.431, 3.163], [2.055, 2.88, 3.081], [2.048, 4.303, 1.027], [0.038, -0.069, 5.069], [0.002, 1.544, 7.074], [2.131, 2.973, 7.139], [2.061, 4.323, 5.104], [0.035, 5.743, 0.986], [0.092, 7.086, 3.062], [2.062, 8.548, 3.081], [2.135, 9.9, 1.024], [0.036, 5.743, 5.136], [0.012, 7.194, 7.143], [2.043, 8.58, 7.13], [2.046, 9.987, 5.103], [4.013, -0.004, 0.986], [3.969, 1.345, 3.057], [6.064, 2.894, 3.077], [6.068, 4.413, 0.95], [4.024, 0.004, 5.131], [4.038, 1.46, 7.145], [5.971, 2.985, 7.137], [6.06, 4.431, 5.178], [4.024, 5.764, 0.999], [3.971, 7.064, 3.071], [6.063, 8.566, 3.077], [5.967, 10.011, 0.932], [4.026, 5.763, 5.117], [4.042, 7.17, 7.126], [6.066, 8.59, 7.12], [6.073, 10.099, 5.177]]}}, "second_layer": {"material": "MgS0.6875Se0.3125", "cell": "one special quasirandom structure of 32 atoms", "unstrained_a_by_Vegards_law_A": 5.737, "mean_strain_in_plane_percent": 0.0, "strain_along_growth_axis_percent": -0.01, "mean_tensile_stress_in_plane_GPa": 0.0, "mean_bond_lengths_A": {"Mg–S": 2.457, "Mg–Se": 2.547}, "band_gap_eV": {"HSE06": 4.05, "HSE06 with spin–orbit coupling": 3.971}, "HSE06_valleys_above_conduction_edge_eV": {"Γ": [0.0], "X": [0.43, 0.43, 0.43], "Δ": [0.63, 0.62, 0.62], "L": [1.69, 1.69, 1.69, 1.69]}, "splitting_of_top_two_valence_bands_from_its_parents_under_this_strain_eV": 0.0, "small_cells_own_highest_level_above_the_valence_edge_eV": 0.049, "structure_before_relaxing": {"cell_A": [[8.113, 0.0, 0.0], [0.0, 11.474, 0.0], [0.0, 0.0, 8.113]], "symbols": ["Mg", "S", "Mg", "S", "Mg", "Se", "Mg", "S", "Mg", "S", "Mg", "S", "Mg", "S", "Mg", "Se", "Mg", "S", "Mg", "S", "Mg", "S", "Mg", "S", "Mg", "S", "Mg", "Se", "Mg", "Se", "Mg", "Se"], "positions_A": [[0.0, 0.0, 1.014], [0.0, 1.434, 3.042], [2.028, 2.868, 3.042], [2.028, 4.303, 1.014], [0.0, 0.0, 5.071], [0.0, 1.434, 7.099], [2.028, 2.868, 7.099], [2.028, 4.303, 5.071], [0.0, 5.737, 1.014], [0.0, 7.171, 3.042], [2.028, 8.606, 3.042], [2.028, 10.04, 1.014], [0.0, 5.737, 5.071], [0.0, 7.171, 7.099], [2.028, 8.606, 7.099], [2.028, 10.04, 5.071], [4.057, 0.0, 1.014], [4.057, 1.434, 3.042], [6.085, 2.868, 3.042], [6.085, 4.303, 1.014], [4.057, 0.0, 5.071], [4.057, 1.434, 7.099], [6.085, 2.868, 7.099], [6.085, 4.303, 5.071], [4.057, 5.737, 1.014], [4.057, 7.171, 3.042], [6.085, 8.606, 3.042], [6.085, 10.04, 1.014], [4.057, 5.737, 5.071], [4.057, 7.171, 7.099], [6.085, 8.606, 7.099], [6.085, 10.04, 5.071]]}, "structure_after_relaxing": {"cell_A": [[8.113, 0.0, 0.0], [0.0, 11.474, 0.0], [0.0, 0.0, 8.112]], "symbols": ["Mg", "S", "Mg", "S", "Mg", "Se", "Mg", "S", "Mg", "S", "Mg", "S", "Mg", "S", "Mg", "Se", "Mg", "S", "Mg", "S", "Mg", "S", "Mg", "S", "Mg", "S", "Mg", "Se", "Mg", "Se", "Mg", "Se"], "positions_A": [[0.059, 0.013, 1.087], [0.008, 1.503, 3.026], [2.027, 2.891, 3.051], [2.03, 4.304, 1.042], [-0.001, 0.076, 5.001], [0.005, 1.491, 7.116], [2.087, 2.951, 7.108], [2.027, 4.3, 5.057], [0.002, 5.699, 1.004], [0.019, 7.103, 3.027], [2.027, 8.541, 2.958], [2.034, 10.041, 1.016], [0.003, 5.702, 5.059], [0.015, 7.106, 7.097], [1.967, 8.606, 7.132], [2.035, 10.042, 5.028], [3.998, 0.06, 1.04], [4.048, 1.493, 3.046], [6.086, 2.876, 3.023], [6.085, 4.311, 1.033], [4.057, 0.12, 5.092], [4.051, 1.491, 7.133], [6.027, 2.947, 7.108], [6.086, 4.296, 5.042], [4.056, 5.679, 1.072], [4.037, 7.122, 3.028], [6.086, 8.458, 3.054], [6.079, 10.04, 1.057], [4.053, 5.675, 4.988], [4.042, 7.117, 7.092], [6.148, 8.547, 7.119], [6.078, 10.036, 5.058]]}}, "superlattice_before_relaxing": {"cell_A": [[8.113, 0.0, 0.0], [0.0, 11.474, 0.0], [0.0, 0.0, 32.56]], "symbols": ["In", "As", "Ga", "As", "Ga", "Sb", "Ga", "As", "Ga", "As", "Ga", "As", "Ga", "As", "Ga", "As", "Ga", "As", "In", "As", "Ga", "As", "Ga", "As", "Ga", "As", "In", "As", "Ga", "As", "Ga", "As", "In", "As", "Ga", "As", "Ga", "Sb", "Ga", "As", "Ga", "As", "Ga", "As", "Ga", "As", "Ga", "As", "Ga", "As", "In", "As", "Ga", "As", "Ga", "As", "Ga", "As", "In", "As", "Ga", "As", "Ga", "As", "Mg", "S", "Mg", "S", "Mg", "Se", "Mg", "S", "Mg", "S", "Mg", "S", "Mg", "S", "Mg", "Se", "Mg", "S", "Mg", "S", "Mg", "S", "Mg", "S", "Mg", "S", "Mg", "Se", "Mg", "Se", "Mg", "Se", "Mg", "S", "Mg", "S", "Mg", "Se", "Mg", "S", "Mg", "S", "Mg", "S", "Mg", "S", "Mg", "Se", "Mg", "S", "Mg", "S", "Mg", "S", "Mg", "S", "Mg", "S", "Mg", "Se", "Mg", "Se", "Mg", "Se"], "positions_A": [[0.029, 11.391, 1.082], [0.093, 1.431, 3.163], [2.055, 2.88, 3.081], [2.048, 4.303, 1.027], [0.038, 11.405, 5.069], [0.002, 1.544, 7.074], [2.131, 2.973, 7.139], [2.061, 4.323, 5.104], [0.035, 5.743, 0.986], [0.092, 7.086, 3.062], [2.062, 8.548, 3.081], [2.135, 9.9, 1.024], [0.036, 5.743, 5.136], [0.012, 7.194, 7.143], [2.043, 8.58, 7.13], [2.046, 9.987, 5.103], [4.013, 11.47, 0.986], [3.969, 1.345, 3.057], [6.064, 2.894, 3.077], [6.068, 4.413, 0.95], [4.024, 0.004, 5.131], [4.038, 1.46, 7.145], [5.971, 2.985, 7.137], [6.06, 4.431, 5.178], [4.024, 5.764, 0.999], [3.971, 7.064, 3.071], [6.063, 8.566, 3.077], [5.967, 10.011, 0.932], [4.026, 5.763, 5.117], [4.042, 7.17, 7.126], [6.066, 8.59, 7.12], [6.073, 10.099, 5.177], [0.029, 11.391, 9.249], [0.093, 1.431, 11.33], [2.055, 2.88, 11.249], [2.048, 4.303, 9.195], [0.038, 11.405, 13.236], [0.002, 1.544, 15.242], [2.131, 2.973, 15.306], [2.061, 4.323, 13.271], [0.035, 5.743, 9.154], [0.092, 7.086, 11.229], [2.062, 8.548, 11.248], [2.135, 9.9, 9.192], [0.036, 5.743, 13.304], [0.012, 7.194, 15.311], [2.043, 8.58, 15.297], [2.046, 9.987, 13.27], [4.013, 11.47, 9.154], [3.969, 1.345, 11.224], [6.064, 2.894, 11.244], [6.068, 4.413, 9.117], [4.024, 0.004, 13.298], [4.038, 1.46, 15.313], [5.971, 2.985, 15.304], [6.06, 4.431, 13.345], [4.024, 5.764, 9.166], [3.971, 7.064, 11.238], [6.063, 8.566, 11.245], [5.967, 10.011, 9.1], [4.026, 5.763, 13.285], [4.042, 7.17, 15.294], [6.066, 8.59, 15.288], [6.073, 10.099, 13.345], [0.059, 0.013, 17.422], [0.008, 1.503, 19.361], [2.027, 2.891, 19.386], [2.03, 4.304, 17.377], [8.112, 0.076, 21.336], [0.005, 1.491, 23.452], [2.087, 2.951, 23.444], [2.027, 4.3, 21.392], [0.002, 5.699, 17.339], [0.019, 7.103, 19.362], [2.027, 8.541, 19.293], [2.034, 10.041, 17.351], [0.003, 5.702, 21.394], [0.015, 7.106, 23.432], [1.967, 8.606, 23.467], [2.035, 10.042, 21.363], [3.998, 0.06, 17.375], [4.048, 1.493, 19.381], [6.086, 2.876, 19.358], [6.085, 4.311, 17.368], [4.057, 0.12, 21.428], [4.051, 1.491, 23.468], [6.027, 2.947, 23.443], [6.086, 4.296, 21.377], [4.056, 5.679, 17.407], [4.037, 7.122, 19.363], [6.086, 8.458, 19.389], [6.079, 10.04, 17.393], [4.053, 5.675, 21.324], [4.042, 7.117, 23.427], [6.148, 8.547, 23.454], [6.078, 10.036, 21.393], [0.059, 0.013, 25.534], [0.008, 1.503, 27.473], [2.027, 2.891, 27.499], [2.03, 4.304, 25.489], [8.112, 0.076, 29.448], [0.005, 1.491, 31.564], [2.087, 2.951, 31.556], [2.027, 4.3, 29.504], [0.002, 5.699, 25.451], [0.019, 7.103, 27.474], [2.027, 8.541, 27.406], [2.034, 10.041, 25.463], [0.003, 5.702, 29.507], [0.015, 7.106, 31.544], [1.967, 8.606, 31.579], [2.035, 10.042, 29.475], [3.998, 0.06, 25.487], [4.048, 1.493, 27.493], [6.086, 2.876, 27.47], [6.085, 4.311, 25.48], [4.057, 0.12, 29.54], [4.051, 1.491, 31.58], [6.027, 2.947, 31.555], [6.086, 4.296, 29.489], [4.056, 5.679, 25.519], [4.037, 7.122, 27.475], [6.086, 8.458, 27.501], [6.079, 10.04, 25.505], [4.053, 5.675, 29.436], [4.042, 7.117, 31.539], [6.148, 8.547, 31.566], [6.078, 10.036, 29.505]]}, "superlattice_after_relaxing": {"cell_A": [[8.113, 0.0, 0.0], [0.0, 11.474, 0.0], [0.0, 0.0, 32.56]], "symbols": ["In", "As", "Ga", "As", "Ga", "Sb", "Ga", "As", "Ga", "As", "Ga", "As", "Ga", "As", "Ga", "As", "Ga", "As", "In", "As", "Ga", "As", "Ga", "As", "Ga", "As", "In", "As", "Ga", "As", "Ga", "As", "In", "As", "Ga", "As", "Ga", "Sb", "Ga", "As", "Ga", "As", "Ga", "As", "Ga", "As", "Ga", "As", "Ga", "As", "In", "As", "Ga", "As", "Ga", "As", "Ga", "As", "In", "As", "Ga", "As", "Ga", "As", "Mg", "S", "Mg", "S", "Mg", "Se", "Mg", "S", "Mg", "S", "Mg", "S", "Mg", "S", "Mg", "Se", "Mg", "S", "Mg", "S", "Mg", "S", "Mg", "S", "Mg", "S", "Mg", "Se", "Mg", "Se", "Mg", "Se", "Mg", "S", "Mg", "S", "Mg", "Se", "Mg", "S", "Mg", "S", "Mg", "S", "Mg", "S", "Mg", "Se", "Mg", "S", "Mg", "S", "Mg", "S", "Mg", "S", "Mg", "S", "Mg", "Se", "Mg", "Se", "Mg", "Se"], "positions_A": [[0.035, 11.518, 1.073], [0.093, 1.572, 3.15], [2.045, 3.028, 3.142], [2.025, 4.331, 1.063], [0.033, 11.538, 5.062], [0.002, 1.681, 7.076], [2.127, 3.116, 7.172], [2.061, 4.477, 5.147], [0.033, 5.756, 1.123], [0.086, 7.252, 3.077], [2.052, 8.725, 3.105], [2.12, 10.002, 1.021], [0.031, 5.894, 5.149], [0.011, 7.341, 7.157], [2.042, 8.726, 7.165], [2.046, 10.128, 5.141], [4.011, 11.516, 1.089], [3.964, 1.498, 3.08], [6.068, 3.037, 3.115], [6.085, 4.46, 0.945], [4.025, 0.144, 5.145], [4.039, 1.607, 7.156], [5.974, 3.128, 7.17], [6.055, 4.579, 5.212], [4.022, 5.728, 1.164], [3.971, 7.233, 3.083], [6.065, 8.753, 3.068], [5.983, 10.146, 0.89], [4.027, 5.924, 5.133], [4.042, 7.317, 7.15], [6.066, 8.734, 7.151], [6.069, 10.234, 5.204], [0.026, 11.547, 9.276], [0.093, 1.587, 11.368], [2.056, 3.031, 11.275], [2.046, 4.451, 9.222], [0.049, 11.587, 13.294], [0.015, 1.52, 15.453], [2.1, 3.009, 15.255], [2.051, 4.468, 13.302], [0.034, 5.889, 9.161], [0.093, 7.237, 11.225], [2.071, 8.69, 11.273], [2.133, 10.053, 9.222], [0.046, 5.91, 13.295], [0.016, 7.293, 15.311], [2.034, 8.672, 15.229], [2.052, 10.159, 13.28], [4.015, 11.619, 9.163], [3.972, 1.502, 11.224], [6.065, 3.052, 11.3], [6.071, 4.553, 9.156], [4.026, 0.184, 13.302], [4.046, 1.574, 15.331], [6.017, 3.002, 15.282], [6.076, 4.581, 13.42], [4.028, 5.906, 9.182], [3.978, 7.196, 11.256], [6.062, 8.716, 11.28], [5.967, 10.158, 9.129], [4.024, 5.916, 13.317], [4.053, 7.304, 15.314], [6.092, 8.658, 15.189], [6.079, 10.28, 13.362], [0.071, -0.193, 17.572], [0.013, 1.39, 19.426], [2.032, 2.78, 19.321], [2.055, 4.251, 17.314], [8.118, -0.056, 21.37], [0.008, 1.373, 23.454], [2.091, 2.829, 23.405], [2.025, 4.164, 21.35], [-0.002, 5.629, 17.324], [0.018, 6.964, 19.389], [2.042, 8.36, 19.277], [2.065, 9.88, 17.329], [0.01, 5.569, 21.408], [0.015, 6.971, 23.436], [1.966, 8.466, 23.449], [2.034, 9.897, 21.331], [3.994, -0.043, 17.38], [4.045, 1.377, 19.387], [6.083, 2.751, 19.338], [6.067, 4.229, 17.349], [4.049, -0.013, 21.408], [4.046, 1.358, 23.447], [6.021, 2.815, 23.409], [6.091, 4.167, 21.356], [4.068, 5.658, 17.321], [4.046, 6.967, 19.373], [6.081, 8.301, 19.363], [6.056, 9.889, 17.366], [4.051, 5.525, 21.328], [4.041, 6.979, 23.418], [6.148, 8.408, 23.399], [6.078, 9.909, 21.343], [0.061, -0.129, 25.503], [0.007, 1.364, 27.428], [2.025, 2.751, 27.451], [2.027, 4.171, 25.454], [8.104, -0.089, 29.376], [-0.004, 1.463, 31.389], [2.106, 2.864, 31.494], [2.029, 4.185, 29.435], [0.001, 5.564, 25.458], [0.014, 6.966, 27.48], [2.026, 8.391, 27.379], [2.033, 9.899, 25.439], [-0.002, 5.567, 29.524], [0.009, 6.982, 31.587], [1.971, 8.454, 31.538], [2.03, 9.892, 29.436], [3.993, -0.077, 25.461], [4.044, 1.345, 27.483], [6.082, 2.731, 27.423], [6.084, 4.174, 25.444], [4.053, -0.039, 29.532], [4.036, 1.351, 31.592], [5.986, 2.866, 31.473], [6.076, 4.179, 29.402], [4.054, 5.531, 25.507], [4.039, 6.987, 27.458], [6.083, 8.328, 27.441], [6.077, 9.906, 25.447], [4.051, 5.539, 29.42], [4.039, 6.972, 31.549], [6.134, 8.439, 31.546], [6.072, 9.88, 29.448]]}, "run_times": ["r²SCAN+rVV10 relaxation of a strained layer in VASP, 2 runs (32 atoms): 2,455 to 2,983 s each on 16 vCPUs (AMD EPYC).", "r²SCAN and HSE06 levels of a strained layer in VASP, 2 runs (32 atoms): 910 to 1,669 s each on 16 vCPUs (AMD EPYC).", "r²SCAN levels of a strained layer, without and with spin–orbit coupling, in VASP, 2 runs (32 atoms): 528 to 1,062 s each on 16 vCPUs (AMD EPYC).", "r²SCAN relaxation of the superlattice in VASP (128 atoms): 4,001 s on 60 vCPUs (AMD EPYC)."]}